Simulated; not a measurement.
{"formula": "C16H12K2O6", "space_group": "P2_1/c", "property": "electric field gradients and quadrupole couplings", "method": {"name": "r²SCAN+rVV10", "program": "dft", "known_error": "In our tests on 74 crystals, 83 quadrupole couplings of various elements lay typically 10% from the measured ones, and within 25% four times in five, though small ones can be far off."}, "notes": ["The gradients are for atoms at rest. Vzz is the tensor's principal value of largest size. A coupling is the size of eQVzz/h, for the isotope's tabulated quadrupole moment Q (Stone, IAEA, INDC(NDS)-0833, 2021). A site's number counts its element's sites in the structure's order.", "Our tests had no ²H. Where water or a CH₃, NH₃ or NH₄ group turns, a measured coupling is an average, and can be far smaller.", "The remaining notes are on the crystal's structure and ground state.", "The gap in r²SCAN+rVV10 is typically 20 to 30% too narrow, by our tests."], "values": {"sites": {"K": {"Vzz_1e21_V_per_m2": 2.25, "asymmetry": 0.34, "Vzz_axis": "at 67° to its shortest bond (to O)", "isotope": "39K", "quadrupole_coupling_size_MHz": 3.29, "highest_NQR_line_MHz": 1.67}, "H1": {"Vzz_1e21_V_per_m2": 2.81, "asymmetry": 0.03, "isotope": "2H", "quadrupole_coupling_size_MHz": 0.194, "highest_NQR_line_MHz": 0.147}, "H2": {"Vzz_1e21_V_per_m2": 2.89, "asymmetry": 0.03, "isotope": "2H", "quadrupole_coupling_size_MHz": 0.2, "highest_NQR_line_MHz": 0.152}, "H3": {"Vzz_1e21_V_per_m2": 2.91, "asymmetry": 0.07, "isotope": "2H", "quadrupole_coupling_size_MHz": 0.201, "highest_NQR_line_MHz": 0.154}, "H4": {"Vzz_1e21_V_per_m2": 2.95, "asymmetry": 0.09, "isotope": "2H", "quadrupole_coupling_size_MHz": 0.204, "highest_NQR_line_MHz": 0.157}, "H5": {"Vzz_1e21_V_per_m2": 2.63, "asymmetry": 0.06, "isotope": "2H", "quadrupole_coupling_size_MHz": 0.182, "highest_NQR_line_MHz": 0.139}, "H6": {"Vzz_1e21_V_per_m2": 2.62, "asymmetry": 0.07, "isotope": "2H", "quadrupole_coupling_size_MHz": 0.181, "highest_NQR_line_MHz": 0.139}, "C1": {"Vzz_1e21_V_per_m2": 3.77, "asymmetry": 0.21}, "C2": {"Vzz_1e21_V_per_m2": 2.19, "asymmetry": 0.32}, "C3": {"Vzz_1e21_V_per_m2": 3.39, "asymmetry": 0.01}, "C4": {"Vzz_1e21_V_per_m2": 3.31, "asymmetry": 0.09}, "C5": {"Vzz_1e21_V_per_m2": 2.06, "asymmetry": 0.41}, "C6": {"Vzz_1e21_V_per_m2": 1.83, "asymmetry": 0.33}, "C7": {"Vzz_1e21_V_per_m2": -3.76, "asymmetry": 0.17}, "C8": {"Vzz_1e21_V_per_m2": 4.13, "asymmetry": 0.21}, "O1": {"Vzz_1e21_V_per_m2": -13.3, "asymmetry": 0.49, "isotope": "17O", "quadrupole_coupling_size_MHz": 8.25, "highest_NQR_line_MHz": 2.37}, "O2": {"Vzz_1e21_V_per_m2": -12.8, "asymmetry": 0.55, "isotope": "17O", "quadrupole_coupling_size_MHz": 7.94, "highest_NQR_line_MHz": 2.26}, "O3": {"Vzz_1e21_V_per_m2": 17.3, "asymmetry": 0.73, "isotope": "17O", "quadrupole_coupling_size_MHz": 10.7, "highest_NQR_line_MHz": 2.96}}}, "structure": {"cell": {"a": 18.119, "b": 3.916, "c": 11.206, "beta": 108.36}, "sites": [["K", "4e", 0.0613, 0.1816, 0.1496], ["H", "4e", 0.1917, 0.7118, 0.2439], ["H", "4e", 0.2321, 0.1177, 0.6132], ["H", "4e", 0.3221, 0.5962, 0.7471], ["H", "4e", 0.362, 0.1891, 0.1178], ["H", "4e", 0.4356, 0.6427, 0.5472], ["H", "4e", 0.492, 0.2308, 0.1055], ["C", "4e", 0.1225, 0.7137, 0.9236], ["C", "4e", 0.2022, 0.5956, 0.9281], ["C", "4e", 0.2288, 0.6548, 0.8255], ["C", "4e", 0.2515, 0.0712, 0.5326], ["C", "4e", 0.3015, 0.5457, 0.8263], ["C", "4e", 0.3249, 0.1822, 0.5353], ["C", "4e", 0.3492, 0.1301, 0.4304], ["C", "4e", 0.4678, 0.068, 0.0228], ["O", "4e", 0.0805, 0.6559, 0.3218], ["O", "4e", 0.1012, 0.674, 0.0197], ["O", "4e", 0.4186, 0.2395, 0.4211]], "relaxed_in": "r²SCAN+rVV10", "starting_structure": "a measured one from the Crystallography Open Database"}, "ground_state": {"method": "r²SCAN+rVV10", "program": "dft", "energy_above_hull_meV_per_atom": 178, "magnetic_order": "none"}, "run_times": {"this_property": ["r²SCAN+rVV10 single point with electric field gradients (72 atoms, 60 k-points): 23 s on 16 vCPUs (AMD EPYC)."]}}